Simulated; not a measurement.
{"property": "adsorption energy", "adsorbate": "GaEt3", "adsorbate_name": "triethylgallium", "adsorbate_formula": "C6H15Ga", "surface": "Mo(110), with half a layer of O in threefold hollows (2×1)", "series": ["Adsorption of GaEt3 on metals with adsorbed O, changing the metal, with its usual cover of O", "Adsorption of GaEt3 on the metals, nitrides and oxides that meet in selective deposition, changing the surface"], "definition": "The energy of the slab with one adsorbate, less those of the relaxed clean slab and the free adsorbate, so that a negative one means binding. It has no zero-point, thermal or spin–orbit term.", "method": "Plane-wave PAW DFT, with a dipole correction and Gaussian smearing of 0.2 eV, extrapolated to none. r²SCAN+rVV10 relaxed the slabs at a cutoff of 570 eV with a Γ-centred 3×3 mesh. rev-vdW-DF2 and vdW-DF2 each relaxed the lowest structure and its references again, with no search of its own (so a looser form may be lower in it) and with the slab scaled to its own lattice, at 510 eV (570 for vdW-DF2). The free adsorbate is in a box, at Γ with 0.01 eV of smearing, relaxed from a conformer that the learned potential OrbMol chose. The DFT code's cutoffs are the middle of a smooth edge, and its single points have its search for lower electronic states. The slab's runs have no spin.", "slab": "The slab was cut from the bulk crystal, with 4 atomic layers. The lowest 2 are held at the bulk's places. Its cell has 64 Mo and 8 O, and one adsorbate on one side, which is 0.89 per nm².", "search": "The learned potential PET-MAD with D3 and another learned potential proposed poses from 240 starts and 48 further moves. DFT took a few steps in 12 trials, and went on to relax 5. The search was for the whole molecule, and didn't look for its reactions, whose products may lie much lower. Starts were put in contact, so a barrier may lie between the gas and a structure here.", "known_errors": "This sort of face wasn't checked against measurements. On others r²SCAN+rVV10 mostly bound small adsorbates too strongly, with mean errors of 23% for atoms, radicals and CO on bare metals, 31% for other molecules there and 41% on bare conducting compounds. Against the RPA on its own structures, on Cu, Ru, Mo and TiN, r²SCAN+rVV10 bound molecules more strongly by 0.42 eV on average (44%, in 38 cases), and atoms and radicals by 0.45 eV (12%, in 17). rev-vdW-DF2 did so by 21% and 13%. In 70 random cases, two searches that were at least as thorough as this one differed by over 0.05 eV in five (by up to 1.2 eV, or about 50%), and in a sixth only one of them found a minimum with the molecule whole. So a lower structure is missed in a few per cent or more. In 25 cases, 1.3 to 2 times the area moved the energy by 0.02 eV on average (1%), and 0.19 at most. On ten metallic faces two more held layers moved CO's and O's energies by 0.06 eV on average (2%), and by 0.13 at most.", "notes": ["The pattern of O is borrowed from W(110)."], "adsorption_energy_eV": {"r²SCAN+rVV10": -1.31, "rev-vdW-DF2": -1.06, "vdW-DF2": -0.9}, "agreement": "The 3 functionals agree on the sign. They span 0.41 eV, or 31% of r²SCAN+rVV10's value.", "lower_product_from_another_start": {"about": "So in r²SCAN+rVV10 the whole adsorbate is at best metastable. The barrier to this wasn't calculated and may be high, and other products may lie lower.", "binding": "It is split into C4H10Ga (bonded to the surface's O) and C2H5 (bonded to the surface's Mo). Within the adsorbate 1 Ga–C bond opened.", "energy_from_the_same_zero_eV": {"r²SCAN+rVV10": -2.08, "rev-vdW-DF2": -1.8, "vdW-DF2": -1.22}}, "log10_of_the_desorption_rate_per_s": {"about": "Only an estimate, which takes the binding energy for the barrier. Its prefactor of 1e16 per second is assumed, and could be off by two or three powers of ten. Each 0.1 eV of error in the energy is about another, and r²SCAN+rVV10 mostly binds too strongly, so the true rate is probably higher, and may lie outside the range. A reaction may come first.", "150 °C": {"r²SCAN+rVV10": 0, "range_over_the_functionals": [0, 5]}, "300 °C": {"r²SCAN+rVV10": 4, "range_over_the_functionals": [4, 8]}}, "in_r²SCAN+rVV10": {"geometry": {"about": "A bond here is a distance within 0.4 Å of the sum of two covalent radii, or 0.3 Å with H.", "binding": "Its Ga is bonded to 1 O of the surface.", "bonds_to_the_surface": {"adsorbate Ga (which had bonds to 3 C) to surface O (which had bonds to 3 Mo)": {"ang": [2.16], "bond_index_ICOBI": [0.34]}}, "height_of_its_lowest_C_over_the_outermost_O_ang": 2.11, "its_most_changed_bonds_free_and_adsorbed_ang": {"Ga–C": [[1.971, 2.006], [1.971, 1.991], [1.971, 1.989]], "C–H": [[1.092, 1.114], [1.092, 1.112], [1.097, 1.113], [1.097, 1.092]]}, "angles_free_and_adsorbed_deg": {"at its bonded Ga": [[119.9, 120.0, 120.0], [114.7, 118.0, 121.7]]}, "largest_move_in_the_slab_but_for_H_ang": {"O": 0.05}, "shortest_distance_to_its_periodic_images_ang": 4.17}, "parts_of_the_energy_eV": {"straining_the_slab": 0.06, "straining_the_adsorbate": 0.23, "between_its_periodic_images_without_the_slab": -0.01, "joining_the_two_in_those_shapes": -1.59}, "rVV10's_term_within_the_whole_eV": -0.76, "bader_charges_e": {"net_on_the_adsorbate's_atoms": 0.02, "at_its_closest_bonds_before_and_after": {"adsorbate Ga (which had bonds to 3 C)": [1.26, 1.35], "surface O (which had bonds to 3 Mo)": [-1.09, -1.18]}}, "dipole_of_the_free_adsorbate_debye": 0.01, "work_function_clean_and_covered_eV": [5.17, 4.85], "structure": {"about": "In Å, from the slab's nearest atom, with z along the outward normal.", "cell_ang": [[10.891, 0.0, 0.0], [-3.63, 10.268, 0.0], [0.0, 0.0, 29.0]], "adsorbate": ["Ga -0.26 -0.31 2.12", "C -2.74 1.30 2.15", "C -1.31 1.28 2.66", "H -3.27 2.24 2.33", "H -2.79 1.13 1.05", "H -3.35 0.49 2.56", "H -1.34 1.27 3.76", "H -0.79 2.20 2.38", "C -0.60 -3.22 2.72", "C -1.29 -2.03 2.06", "H -0.42 -3.03 3.78", "H -1.19 -4.14 2.65", "H 0.38 -3.42 2.27", "H -1.51 -2.27 1.00", "H -2.29 -1.87 2.50", "C 2.34 1.08 2.19", "C 1.71 -0.29 2.45", "H 2.06 1.47 1.19", "H 1.99 1.83 2.90", "H 3.43 1.07 2.22", "H 1.89 -0.59 3.49", "H 2.19 -1.06 1.83"], "nearest_atoms_of_the_slab": ["O 0.00 0.00 0.00", "Mo -2.33 1.73 -1.21", "O -0.88 2.59 -0.06", "O 0.92 -2.57 -0.07", "Mo 3.12 1.73 -1.21", "Mo -1.44 -0.85 -1.24", "Mo -0.50 -3.41 -1.24", "Mo 0.53 1.63 -1.17", "O 4.55 2.58 -0.05", "Mo -3.11 -3.51 -1.17", "O -5.44 0.00 -0.05", "Mo 1.43 -0.94 -1.18", "Mo -4.92 1.62 -1.17", "O -4.54 -2.57 -0.05", "O 1.82 -5.13 -0.06", "Mo -4.02 -0.95 -1.17", "Mo 4.02 -0.83 -1.23", "O -3.63 -5.14 -0.06", "Mo 2.22 4.30 -1.24", "Mo 2.35 -3.51 -1.17"]}}, "as_the_other_functionals_relaxed_it": {"rev-vdW-DF2": {"lattice_longer_by_percent": 0.1, "bond_from_its_Ga_to_O_ang": 2.24}, "vdW-DF2": {"lattice_longer_by_percent": 2.7, "binding": "Its Ga is near enough to the surface's O for a long or partial bond.", "distance_from_its_Ga_to_O_ang": 2.51}}, "orbital_levels_from_the_vacuum_eV": {"about": "An empty level within 1.2 eV of the vacuum is left out.", "r²SCAN+rVV10": {"free_adsorbate": {"highest_filled": -5.84}}}, "runs_below": "They are those on the slab with its adsorbate, and any that ran out of memory. The references' had like inputs, and are left out with their warnings. The first steps were stopped after six on purpose, which the DFT code can call a failure.", "run_times": ["relaxations with a learned potential, and not DFT (94 atoms): 29 s on one shared H100.", "search for poses with the learned potential PET-MAD-S 1.6.0 and D3 (94 atoms): 1,118 s on 16 vCPUs (AMD EPYC).", "r²SCAN+rVV10 first steps from several poses in the DFT code, 4 runs (94 atoms): 1,470 to 2,337 s each on 8 vCPUs (AMD EPYC, Intel Xeon).", "r²SCAN+rVV10 relaxation, 5 runs (94 atoms): 603 to 4,590 s each on 8 vCPUs (AMD EPYC, Intel Xeon).", "r²SCAN+rVV10 single point, 5 runs (94 atoms): 237 to 713 s each on 16 vCPUs (AMD EPYC, Intel Xeon).", "run in the DFT code that needed more memory, 3 runs: 121 to 353 s each on 8 vCPUs (AMD EPYC, Intel Xeon).", "rev-vdW-DF2 relaxation, 2 runs (94 atoms): 490 to 2,792 s each on 8 vCPUs (Intel Xeon).", "rev-vdW-DF2 single point, 2 runs (94 atoms): 70 to 81 s each on 16 vCPUs (AMD EPYC).", "vdW-DF2 relaxation, 2 runs (94 atoms): 621 to 987 s each on 16 vCPUs (AMD EPYC, Intel Xeon).", "vdW-DF2 single point, 2 runs (94 atoms): 93 to 242 s each on 16 vCPUs (Intel Xeon)."]}